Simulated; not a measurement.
{"formula": "La12Zn5Sn", "space_group": "Immm", "property": "electric field gradients and quadrupole couplings", "method": {"name": "r²SCAN", "program": "dft", "known_error": "In our tests on 74 crystals, 83 quadrupole couplings of various elements lay typically 10% from the measured ones, and within 25% four times in five, though small ones can be far off."}, "notes": ["The gradients are for atoms at rest. Vzz is the tensor's principal value of largest size. A coupling is the size of eQVzz/h, for the isotope's tabulated quadrupole moment Q (Stone, IAEA, INDC(NDS)-0833, 2021). A site's number counts its element's sites in the structure's order.", "Spin–orbit coupling is left out, which can move the gradients at and beside Sn. In our tests it moved some heavy elements' by next to nothing, and Bi's in Bi₂Se₃ by over half."], "caution": "Some of these results are doubtful; see the notes after them.", "values": {"sites": {"La1": {"Vzz_1e21_V_per_m2": -11.4, "asymmetry": 0.89, "Vzz_axis": "towards a neighbouring Zn", "isotope": "139La", "quadrupole_coupling_size_MHz": 56.8, "highest_NQR_line_MHz": 11.1}, "La2": {"Vzz_1e21_V_per_m2": -12.2, "asymmetry": 0.78, "Vzz_axis": "at 26° to its shortest bond (to Zn)", "isotope": "139La", "quadrupole_coupling_size_MHz": 60.9, "highest_NQR_line_MHz": 12.2}, "La3": {"Vzz_1e21_V_per_m2": -6.28, "asymmetry": 0.02, "Vzz_axis": "towards a neighbouring Zn", "isotope": "139La", "quadrupole_coupling_size_MHz": 31.3, "highest_NQR_line_MHz": 6.7}, "Zn1": {"Vzz_1e21_V_per_m2": 1.65, "asymmetry": 0.26, "isotope": "67Zn", "quadrupole_coupling_size_MHz": 4.87, "highest_NQR_line_MHz": 1.44}, "Zn2": {"Vzz_1e21_V_per_m2": 2.44, "asymmetry": 0.6, "isotope": "67Zn", "quadrupole_coupling_size_MHz": 7.2, "highest_NQR_line_MHz": 2.04}, "Zn3": {"Vzz_1e21_V_per_m2": 3.47, "asymmetry": 0.29, "isotope": "67Zn", "quadrupole_coupling_size_MHz": 10.2, "highest_NQR_line_MHz": 3.02}, "Sn": {"Vzz_1e21_V_per_m2": -9.33, "asymmetry": 0.03}}}, "structure": {"cell": {"a": 9.565, "b": 10.064, "c": 11.664}, "sites": [["La", "8l", 0, 0.1997, 0.2131], ["La", "8m", 0.2807, 0, 0.3182], ["La", "8n", 0.2874, 0.1882, 0], ["Zn", "2a", 0, 0, 0], ["Zn", "4g", 0, 0.3718, 0], ["Zn", "4j", 0.5, 0, 0.1228], ["Sn", "2c", 0.5, 0.5, 0]], "relaxed_in": "r²SCAN", "starting_structure": "a calculated one from the Alexandria database"}, "ground_state": {"method": "r²SCAN", "program": "dft", "energy_above_hull_meV_per_atom": 52, "magnetic_order": "none"}, "notes_on_the_results": {"notes": ["At Zn1, Zn2, Zn3 and Sn, a coarser mesh of k-points may change the gradient by up to a quarter, or by 0.04 × 10²¹ V/m² where it is small.", "Where the asymmetry is near 1, Vzz's sign and axis say little."]}, "run_times": {"this_property": ["r²SCAN single point with electric field gradients, 2 runs (18 atoms): 31 s (192 k-points) and 72 s (7×7×7 k-mesh) on 16 vCPUs (Intel Xeon)."]}}